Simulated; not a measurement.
{"material": "amorphous SiO₂/largely crystalline HfO₂ with an oxide layer of 50% Cs and 50% Sc", "family": "dipole layers between amorphous silica and largely crystalline hafnia", "design": {"dopant": "Cs", "codopant": "Sc", "share": 50}, "added_cations_1e14_per_cm2": {"Cs": 3.63, "Sc": 3.63}, "method": "Learned potentials made this structure. NEP89 quenched the two films, and PET-MAD relaxed them, and then, with every mass set to 25 u, melted the middle of the stack at 5000 K, held it at 3200 K for 4.5 ps, cooled it to 1400 K in 9 ps and then to 100 K, and relaxed it. r²SCAN at 500 eV (PAW, Γ point, dipole correction) then relaxed it for up to 12 steps, towards 0.12 eV/Å. Atoms tagged 0 stayed where the potentials put them, and those tagged 2 moved as one body. The undoped stacks' and crystalline oxides' values were calculated beforehand in the DFT code, with the same PAW files. A threshold shift is the vacuum step of a blank, which is the same stack with a layer of HfO₂, less this stack's.", "check_against_measurements": "This method missed its check: for six elements, differences between mean shifts were 0.32 V off, where 0.25 was allowed and predicting no change gives 0.44. That supports a large change's direction, and not its size. The other quantities are unchecked. No measured shift was compared for Cs. Measured with Sc alone, in other stacks: −0.05 V for a whole film of its oxide, with fixed charge taken out (Adachi et al., ECS Transactions 11(4), 157, 2007).", "limits": "There is no silicon channel, gate metal or fixed charge, and the layer was put at the interface by hand. The potentials have no explicit long-range electrostatics. PET-MAD's energies favour large dipoles more than r²SCAN's do, so it probably exaggerates differences between layers. The slab's free faces can set its gap. The melt's height is fixed by an assumed volume for each oxide, which the added thickness mostly repeats.", "note": "This is one small glass. Its step scatters from glass to glass by 0.6 to 1.2 V, depending on the layer, so only the mean of many is a prediction. A state's shares are as the DFT code divides it among the atoms, and another division would give other shares.", "zero_of_the_shifts": "The blank only adds HfO₂ to HfO₂, which should shift nothing, yet its vacuum step lies 0.26 ± 0.05 V from that of the stack with no layer, for an unknown cause. So the zero of these shifts is unsure by about that much, and those from the blank were mostly more negative than the measured ones.", "threshold_shift_of_all_cells_V": {"mean": -1.004, "standard_error": 0.094, "cells": 127, "mean_from_the_stack_with_no_layer": -0.738}, "r2SCAN": {"vacuum_step_hafnia_less_silica_eV": -0.067, "slab_gap_eV": 4.048, "highest_filled_state_shares": {"O": 0.96, "Si": 0.0, "Hf": 0.04, "Cs": 0.0, "Sc": 0.0}, "lowest_empty_state_shares": {"O": 0.63, "Si": 0.2, "Hf": 0.06, "Cs": 0.09, "Sc": 0.03}, "threshold_shift_V": -1.56, "largest_force_left_eV_per_angstrom": 0.038, "dopants": {"Cs": {"effective_coordination_number": 6.4, "oxygen_bond_angstrom": 3.09, "share_of_its_oxygens_on_Si": 0.58, "share_of_its_oxygens_on_Hf": 0.46}, "Sc": {"effective_coordination_number": 4.9, "oxygen_bond_angstrom": 2.065, "share_of_its_oxygens_on_Si": 0.2, "share_of_its_oxygens_on_Hf": 0.73}}, "Si_O_Si_bridges": 45, "oxygens_on_one_Si": 6, "O_O_bonds": 0}, "structure_from_the_learned_potentials": {"cell_angstrom": [10.5, 10.5, 30.0], "elements": "O O O Si O Si Si Si O O O O O O Si O Si Si O O O O O O Si O Si O O Si Si Si O Si O O O Si Si O O O O O O O O Si O O O Si O Si O O O O O O Si O Si O Si O Si O Si O Si O O O O O O O Hf O O O O O O Hf Hf Hf O Hf O Hf O O Hf O O O O O O O O O O Hf O O Hf O O O O Hf O Hf Hf O O O O Hf O Hf O O Hf O O O Hf Hf O O Hf Hf Hf Hf O Hf Hf O O Hf O O Cs O Sc Sc Cs Cs Sc O Cs O O O O Sc", "tags": "1010001111111110011110001100010101011111001110111010111000000010011100001121121121221222111112221212112112221122111122222121122111112122222122211111111111111111", "positions_angstrom": [[3.864, 9.293, 14.342], [4.009, 0.845, 5.948], [1.497, 2.316, 12.144], [4.506, 9.771, 6.063], [3.148, 3.468, 6.416], [2.521, 4.906, 7.012], [4.061, 4.812, 9.768], [9.12, 2.978, 9.425], [3.545, 8.037, 17.535], [9.644, 7.239, 12.152], [9.415, 3.049, 12.703], [8.834, 0.011, 14.378], [4.308, 6.124, 10.811], [7.71, 8.885, 12.472], [5.47, 1.822, 12.571], [4.399, 2.02, 8.308], [7.486, 9.611, 6.255], [4.703, 1.079, 9.716], [2.67, 7.134, 15.175], [3.234, 1.031, 10.475], [5.558, 0.66, 13.698], [7.993, 0.663, 6.113], [10.472, 0.589, 6.498], [8.596, 8.468, 5.84], [4.97, 10.328, 15.011], [7.099, 6.681, 11.126], [9.773, 7.464, 6.396], [3.448, 8.718, 5.352], [9.188, 4.302, 8.526], [2.928, 2.31, 11.443], [3.411, 1.947, 7.011], [8.28, 7.788, 11.412], [0.634, 7.739, 5.507], [0.296, 3.419, 11.822], [2.069, 1.305, 7.669], [1.42, 9.546, 15.271], [1.691, 8.131, 12.996], [8.722, 10.15, 12.837], [0.43, 8.298, 11.998], [7.926, 3.07, 10.514], [2.666, 6.396, 6.304], [0.243, 10.16, 8.893], [8.777, 8.509, 10.036], [3.284, 3.646, 10.553], [0.739, 4.868, 12.149], [9.349, 5.873, 6.323], [5.518, 10.141, 9.73], [2.399, 8.539, 14.442], [0.833, 8.17, 10.43], [8.902, 1.745, 8.392], [4.278, 0.775, 16.164], [9.834, 4.478, 7.037], [5.717, 4.798, 9.504], [8.072, 2.477, 12.011], [10.481, 2.919, 10.279], [1.863, 9.152, 7.192], [10.144, 7.732, 7.973], [6.03, 9.548, 5.482], [9.42, 3.087, 6.232], [0.948, 4.583, 7.186], [9.185, 1.55, 6.791], [3.348, 5.159, 8.369], [5.835, 6.309, 10.161], [7.209, 9.273, 7.817], [2.166, 7.961, 6.078], [8.156, 0.866, 11.935], [10.251, 8.658, 9.299], [6.732, 2.833, 12.91], [1.078, 0.036, 7.554], [4.611, 9.432, 7.661], [5.838, 8.989, 8.615], [5.655, 7.423, 9.004], [6.216, 9.625, 15.746], [3.056, 7.843, 20.581], [1.639, 4.32, 24.596], [0.446, 5.855, 18.919], [8.585, 6.328, 19.62], [4.078, 0.811, 24.646], [9.776, 0.605, 19.151], [2.939, 3.015, 18.13], [1.674, 2.573, 22.639], [8.455, 7.796, 17.053], [1.638, 0.82, 24.592], [6.891, 7.814, 24.596], [8.067, 1.22, 19.999], [5.516, 4.314, 23.122], [0.268, 4.316, 23.12], [8.184, 6.063, 24.22], [10.102, 2.792, 18.596], [6.652, 2.677, 20.412], [0.525, 7.792, 20.938], [1.06, 2.894, 17.178], [4.296, 5.09, 16.761], [4.081, 4.313, 24.646], [5.516, 0.812, 23.123], [9.329, 0.816, 24.648], [1.615, 0.897, 17.334], [1.676, 9.564, 22.638], [5.551, 6.359, 18.934], [9.332, 4.315, 24.646], [6.028, 7.911, 20.923], [8.587, 9.33, 19.385], [9.647, 2.568, 22.83], [0.566, 9.417, 18.863], [0.537, 4.471, 21.013], [8.182, 9.563, 24.222], [9.652, 9.568, 22.832], [4.399, 2.563, 22.833], [4.554, 8.063, 19.247], [3.059, 5.618, 19.077], [6.926, 6.065, 22.637], [9.65, 6.065, 22.827], [5.947, 9.508, 18.766], [4.699, 4.414, 18.531], [5.424, 4.318, 20.95], [9.596, 4.492, 19.683], [8.181, 2.565, 24.223], [4.401, 9.562, 22.83], [6.927, 9.559, 22.639], [6.89, 4.317, 24.593], [1.64, 7.814, 24.59], [2.468, 6.196, 17.038], [1.677, 6.062, 22.634], [6.972, 9.808, 20.517], [0.025, 2.336, 15.601], [4.401, 6.062, 22.83], [0.265, 0.818, 23.123], [5.748, 0.829, 21.028], [3.172, 10.135, 19.216], [8.123, 4.118, 20.951], [1.705, 9.481, 20.564], [3.749, 1.206, 18.048], [9.332, 7.813, 24.642], [5.256, 2.285, 18.804], [0.268, 7.814, 23.118], [5.519, 7.812, 23.123], [2.932, 6.062, 24.218], [2.931, 2.564, 24.221], [4.081, 7.812, 24.646], [6.857, 5.837, 20.432], [2.932, 9.561, 24.22], [6.924, 2.563, 22.64], [6.888, 0.813, 24.593], [1.707, 6.137, 20.507], [6.831, 4.176, 18.828], [1.414, 4.664, 16.383], [7.311, 2.522, 16.115], [3.958, 2.384, 12.73], [7.555, 9.425, 17.292], [1.907, 9.254, 17.333], [6.008, 6.866, 15.196], [3.165, 5.071, 13.414], [10.35, 0.43, 15.575], [0.442, 0.591, 20.853], [9.893, 5.69, 14.657], [10.23, 9.742, 12.304], [9.132, 0.297, 17.196], [0.922, 7.557, 17.167], [5.599, 1.739, 10.934], [9.802, 7.643, 18.524]]}, "structure_after_r2SCAN": {"cell_angstrom": [10.5, 10.5, 30.0], "elements": "O O O Si O Si Si Si O O O O O O Si O Si Si O O O O O O Si O Si O O Si Si Si O Si O O O Si Si O O O O O O O O Si O O O Si O Si O O O O O O Si O Si O Si O Si O Si O Si O O O O O O O Hf O O O O O O Hf Hf Hf O Hf O Hf O O Hf O O O O O O O O O O Hf O O Hf O O O O Hf O Hf Hf O O O O Hf O Hf O O Hf O O O Hf Hf O O Hf Hf Hf Hf O Hf Hf O O Hf O O Cs O Sc Sc Cs Cs Sc O Cs O O O O Sc", "tags": "1010001111111110011110001100010101011111001110111010111000000010011100001121121121221222111112221212112112221122111122222121122111112122222122211111111111111111", "positions_angstrom": [[3.81, 9.306, 14.234], [4.009, 0.845, 5.948], [1.505, 2.322, 12.139], [4.506, 9.771, 6.063], [3.148, 3.468, 6.416], [2.521, 4.906, 7.012], [4.051, 4.817, 9.775], [9.124, 2.979, 9.423], [3.432, 8.091, 17.423], [9.624, 7.228, 12.111], [9.423, 3.066, 12.67], [8.819, 0.053, 14.304], [4.292, 6.131, 10.805], [7.696, 8.905, 12.424], [5.486, 1.824, 12.527], [4.399, 2.02, 8.308], [7.486, 9.611, 6.255], [4.707, 1.081, 9.711], [2.568, 7.156, 15.1], [3.246, 1.026, 10.476], [5.563, 0.631, 13.608], [7.993, 0.663, 6.113], [10.472, 0.589, 6.498], [8.596, 8.468, 5.84], [4.922, 10.319, 14.912], [7.087, 6.681, 11.115], [9.773, 7.464, 6.396], [3.448, 8.718, 5.352], [9.188, 4.302, 8.526], [2.934, 2.311, 11.436], [3.411, 1.947, 7.011], [8.264, 7.796, 11.388], [0.634, 7.739, 5.507], [0.309, 3.424, 11.804], [2.069, 1.305, 7.669], [1.355, 9.572, 15.165], [1.692, 8.14, 12.905], [8.716, 10.164, 12.777], [0.413, 8.282, 11.95], [7.93, 3.107, 10.498], [2.666, 6.396, 6.304], [0.243, 10.16, 8.893], [8.755, 8.509, 10.004], [3.271, 3.642, 10.532], [0.755, 4.879, 12.105], [9.349, 5.873, 6.323], [5.516, 10.144, 9.722], [2.348, 8.562, 14.364], [0.821, 8.14, 10.385], [8.902, 1.745, 8.392], [4.233, 0.805, 16.032], [9.834, 4.478, 7.037], [5.704, 4.8, 9.503], [8.085, 2.486, 11.984], [10.49, 2.907, 10.264], [1.863, 9.152, 7.192], [10.144, 7.732, 7.973], [6.03, 9.548, 5.482], [9.42, 3.087, 6.232], [0.948, 4.583, 7.186], [9.185, 1.55, 6.791], [3.348, 5.159, 8.369], [5.821, 6.308, 10.162], [7.209, 9.273, 7.817], [2.166, 7.961, 6.078], [8.177, 0.881, 11.853], [10.235, 8.661, 9.292], [6.743, 2.836, 12.879], [1.078, 0.036, 7.554], [4.611, 9.432, 7.661], [5.838, 8.989, 8.615], [5.655, 7.423, 9.004], [6.141, 9.59, 15.648], [2.854, 7.916, 20.421], [1.424, 4.408, 24.46], [0.259, 5.894, 18.788], [8.402, 6.414, 19.513], [3.863, 0.899, 24.51], [9.606, 0.705, 19.057], [2.824, 3.05, 18.022], [1.46, 2.661, 22.503], [8.368, 7.86, 16.98], [1.423, 0.908, 24.456], [6.676, 7.902, 24.461], [7.89, 1.305, 19.901], [5.301, 4.402, 22.987], [0.053, 4.405, 22.984], [7.969, 6.151, 24.084], [9.949, 2.853, 18.484], [6.483, 2.756, 20.301], [0.322, 7.88, 20.767], [0.943, 2.971, 17.095], [4.153, 5.134, 16.674], [3.866, 4.401, 24.511], [5.301, 0.9, 22.988], [9.114, 0.904, 24.512], [1.522, 0.97, 17.132], [1.462, 9.653, 22.502], [5.346, 6.436, 18.831], [9.117, 4.403, 24.51], [5.84, 8.011, 20.794], [8.437, 9.429, 19.281], [9.432, 2.656, 22.694], [0.424, 9.549, 18.726], [0.318, 4.556, 20.889], [7.967, 9.651, 24.086], [9.437, 9.656, 22.697], [4.184, 2.651, 22.697], [4.408, 8.172, 19.148], [2.864, 5.628, 18.981], [6.711, 6.154, 22.501], [9.435, 6.153, 22.691], [5.808, 9.61, 18.64], [4.533, 4.462, 18.449], [5.229, 4.394, 20.808], [9.389, 4.567, 19.558], [7.966, 2.653, 24.087], [4.186, 9.65, 22.694], [6.712, 9.647, 22.503], [6.676, 4.405, 24.457], [1.425, 7.902, 24.454], [2.339, 6.252, 16.962], [1.462, 6.15, 22.498], [6.805, 9.918, 20.397], [-0.103, 2.434, 15.522], [4.186, 6.151, 22.694], [0.05, 0.906, 22.987], [5.551, 0.915, 20.893], [3.033, 10.214, 19.085], [7.933, 4.215, 20.846], [1.533, 9.563, 20.435], [3.654, 1.26, 17.906], [9.117, 7.901, 24.507], [5.149, 2.338, 18.656], [0.053, 7.902, 22.982], [5.304, 7.9, 22.987], [2.717, 6.15, 24.083], [2.716, 2.652, 24.085], [3.866, 7.9, 24.511], [6.675, 5.927, 20.312], [2.717, 9.649, 24.085], [6.709, 2.651, 22.504], [6.673, 0.902, 24.457], [1.506, 6.204, 20.379], [6.685, 4.272, 18.71], [1.308, 4.718, 16.277], [7.256, 2.617, 16.075], [3.98, 2.394, 12.701], [7.466, 9.493, 17.202], [1.806, 9.316, 17.235], [6.022, 6.786, 15.311], [3.162, 5.05, 13.459], [10.317, 0.52, 15.519], [0.266, 0.676, 20.738], [9.768, 5.651, 14.592], [10.207, 9.726, 12.228], [9.014, 0.386, 17.09], [0.821, 7.629, 17.12], [5.614, 1.768, 10.891], [9.681, 7.731, 18.477]]}, "run_times": ["melt and quench of 2 cells with the learned potential PET-MAD, 64 runs (160 atoms): 2,066 to 4,854 s each on 4 vCPUs (AMD EPYC, Intel Xeon).", "r²SCAN relaxation, 127 runs (160 atoms): 124 to 1,353 s each on 16 vCPUs (AMD EPYC, Intel Xeon).", "HSE06 single point, 4 runs (160 atoms): 469 to 1,361 s each on 16 vCPUs (AMD EPYC, Intel Xeon)."]}